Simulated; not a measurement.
{"formula": "RbCu3Se2", "space_group": "P-3m1", "property": "relaxed structure and formation energy", "method": {"name": "r²SCAN+rVV10", "program": "dft"}, "notes": ["A learned potential took the relaxation's first steps, and DFT finished it. No distortion of lower symmetry was looked for, except any that an order of spins or orbitals brings, so the crystal may be unstable against one.", "The hull is built from a list of measured and predicted phases of these elements, in the same method. Most of those were relaxed by a learned potential and then loosely by DFT, which in a few left the potential's cell as it was.", "In our tests the cohesive energies of 22 transition metals missed by 0.4 eV per atom on average, and a compound carries its elements' errors in proportion.", "The formation energy is relative to bcc Rb, fcc Cu and trigonal Se.", "r²SCAN+rVV10 puts Cu's and Ag's filled d levels too high, so such a compound's gap is typically 0.6 to 1.1 eV too narrow, and can close."], "structure": {"cell": {"a": 5.224, "c": 6.627}, "sites": [["Rb", "1a", 0, 0, 0], ["Cu", "3f", 0.5, 0, 0.5], ["Se", "2d", "1/3", "2/3", 0.2403]], "relaxed_in": "r²SCAN+rVV10", "before_relaxation": {"source": "a calculated one, made by putting other elements into a structure from the Materials Project or the Crystallography Open Database and relaxing it with the learned potential PET-OMat", "space_group": "P-3m1", "cell": {"a": 5.357, "c": 6.667}, "sites": [["Rb", "1a", 0, 0, 0], ["Cu", "3f", 0.5, 0, 0.5], ["Se", "2d", "1/3", "2/3", 0.2421]]}}, "values": {"formation_energy_eV_per_atom": -0.466, "energy_above_hull_meV_per_atom": 76, "cohesive_energy_eV_per_atom": 3.57, "band_gap_eV": 1.37, "gap_is_direct": false, "least_direct_gap_eV": 1.63, "density_g_per_cm3": 4.6, "volume_Å3_per_atom": 26.1, "magnetic_order": "none", "dimensions_of_bonding": 3, "is_polar": false, "nearest_neighbours_Å": {"Cu–Se": 2.29, "Rb–Se": 3.41}, "neighbours": {"Rb": "6 Se at 3.41 Å [RbSe₆ octahedron, angles 80 to 100°]", "Cu": "2 Se at 2.29 Å (180° apart) and 4 Cu at 2.61 Å", "Se": "3 Cu at 2.29 Å and 3 Rb at 3.41 Å"}, "lowest_mixture_of_other_formulas": [{"formula": "RbCu2Se2", "space_group": "I4/mmm", "share_of_atoms": 0.833, "formation_energy_eV_per_atom": -0.65, "structure_is_by_analogy": true}, {"formula": "Cu", "share_of_atoms": 0.167}], "energy_above_that_mixture_meV_per_atom": 76}, "notes_on_the_results": {"notes": ["Another structure of this formula, one built by analogy in space group C2/m, lies 46 meV per atom below the crystal. That structure has a formation energy of −0.512 eV per atom and 20.0 Å³ per atom, and is listed with 12 atoms in its primitive cell. On its own mesh of k-points, that structure's gap is 0.4 eV in r²SCAN+rVV10 (a full calculation, which looks between those k-points, may find it up to 1 eV narrower, or closed).", "The relaxed crystal is itself among the listed phases, one built by analogy with a form of RbAu₃Se₂.", "No moments survive from a start with parallel spins.", "The band gap is indirect, from A to Γ. The least direct gap lies at a point near k = (0, 0, 0.29). Here k is in the reciprocal axes of the conventional cell."], "on_the_method": {"known_error": "On compounds with a large volume per atom in our tests, it missed measured formation enthalpies by 0.06 eV per atom and volumes by 1.7% on average. Its competing phases and elements may have used any of our builds. Put on one zero, their energies agreed within 0.13 meV per atom in nine of ten, but about one magnetic run in fifty ended in another state."}}, "run_times": {"relaxation_and_ground_state": ["The learned potential PET-MAD, first guess at the structure, which DFT may not use (6 atoms): 10 s on 4 vCPUs (Intel Xeon).", "r²SCAN+rVV10 single point, 2 runs (6 atoms): 12 s (72 k-points, spin-polarised) and 12 s (288 k-points) on 4 vCPUs (Intel Xeon).", "r²SCAN+rVV10 relaxation (6 atoms, 72 k-points, 6 steps): 9 s on 4 vCPUs (Intel Xeon).", "r²SCAN+rVV10 single point with band energies, 2 runs (6 atoms, 72 k-points): 7 s (bands at 26 k-points) and 17 s (bands at 78 k-points) on 4 vCPUs (Intel Xeon).", "Together these used 4.5 vCPU-minutes."]}}